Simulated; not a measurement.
{"reaction": "Zn(mmp)2 → Zn(mmp) + mmp", "what": "Loss of mmp from bis(1-methoxy-2-methyl-2-propoxo)zinc as a radical, in the gas", "ligands": {"mmp": "1-methoxy-2-methyl-2-propoxo"}, "about": "Each species is calculated as one uncharged molecule in vacuum, in its lowest form found, whatever its form in a real solid, liquid or vapour. Molecules are chosen to fill series, and some have never been made.", "series": ["Loss of mmp from M(mmp)2 as a radical, in the gas", "Loss of X from ZnX2 as a radical, in the gas"], "method": {"program": "The DFT code, in Gaussian basis sets, with all electrons and scalar relativity (X2C).", "structures": "Shapes, conformers and spins were searched with the learned potential OrbMol-v2. The lowest few of each spin were then relaxed in PBE0-D3(BJ), which also gave the harmonic vibrations. That used x2c-TZVPPall on C and H, and the energies' basis on other atoms.", "energies": "Single points on those structures, each with a search for lower electronic states, in x2c-TZVPPall (quadruple zeta from K on) with added diffuse functions, and with no counterpoise correction. Open shells are unrestricted, and so is a singlet where that lowers it. Each species has the spin that is lowest in ωB97M-V, which is the main method. ωB97M(2) is a double hybrid.", "CCSD(T)": "On restricted Hartree–Fock orbitals, in x2c-TZVPPall, plus MP2's change on going to x2c-QZVPPall with added diffuse functions. Hf to Hg instead have cc-pwCVTZ-PP and cc-pwCVQZ-PP, with core potentials. The valence is correlated, with any shells just under it, and the rest is frozen. It isn't extrapolated to a complete basis.", "thermal_terms": "An ideal gas at 1 bar, of rigid rotors with PBE0-D3(BJ)'s unscaled harmonic vibrations. The entropy of modes under about 100 cm⁻¹ is damped by Grimme's formula. Only one conformer counts, so entropies and free energies of floppy molecules are rough. All the methods share these terms, and the spin–orbit shift.", "charges_and_bond_orders": "Intrinsic charges and spin populations come from the DFT code's own form of intrinsic atomic orbitals, and bond orders are Wiberg–Mayer indices in similar orbitals.", "spin_orbit_coupling": "Only degenerate radicals' first-order lowering is counted, from their PBE0 orbitals, or for a free atom from the DFT code's built-in PBE atom."}, "check_against_measurements": "This reaction counts as unchecked, as the check had too few cases like it. On 36 measured main-group bond enthalpies (nearly all to H, halogens or alkyls, and none of them to Ga or In), ωB97M-V is off by a mean of 10 kJ/mol (3.1%), and passes the marks that were set beforehand.", "check_of_the_search": "Of 139 random reactions that were searched again, with 2.5 times the effort and other random starts, 0 of 263 species and 2 of 32 saddles came out over 4 kJ/mol lower. The largest fall in a barrier was 41 kJ/mol (13%). The reaction enthalpies moved by a mean of 0.1 kJ/mol (0.04%). That leaves out 1 whose repeat hadn't ended.", "doubts": ["Some of these results are doubtful; see the notes after them."], "products_less_reactants": {"enthalpy_at_298_K_kJ_per_mol": {"ωB97M-V": 402.8, "PBE0-D3(BJ)": 377.1, "r²SCAN-D4": 371.4, "ωB97M(2)": 408.9, "CCSD(T)": 430.1}, "agreement": "The 5 values agree on its sign. They span 59 kJ/mol, or 15% of ωB97M-V's.", "its_parts_kJ_per_mol": {"ωB97M-V electronic energy": 412.8, "spin–orbit shift": 0.0, "PBE0-D3(BJ) zero-point energy": -10.3, "heating to 298 K": 0.3}, "PBE0-D3(BJ)_entropy_at_298_K_J_per_mol_K": 220, "ωB97M-V_Gibbs_energy_at_1_bar_kJ_per_mol": {"298 K": 337, "500 K": 290, "700 K": 244}, "D3(BJ)_dispersion's_part_of_PBE0's_value_kJ_per_mol": 19.7}, "the_broken_bond_in_PBE0-D3(BJ)": {"ligand": "mmp", "binds": "by 2 of its 2 possible donor atoms", "distances_Å": {"Zn–O": [1.82, 2.237]}, "sum_of_those_bonds'_orders": 0.47, "ligand's_intrinsic_charge_e": -0.73, "ligand's_Bader_charge_e": -0.65, "electronic_energy_to_part_the_unrelaxed_fragments_kJ_per_mol": 407, "their_relaxation_afterwards_kJ_per_mol": {"the rest": -1, "the ligand": -19}}, "ceilings_on_the_rate": {"method": "A rough ceiling, as no path was searched: the equilibrium constant, times the rate at which the two products would rejoin if every collision of hard spheres 5 Å across did so, and at most kT/h. A barrier to rejoining, a change of spin or the need to line up makes the real rate lower, perhaps by powers of ten. It's the forward rate alone, in the high-pressure limit, so a small molecule at a reactor's pressure can be far slower, and a surface far faster. The rates aren't checked against measurements, and an error of 10 kJ/mol changes one 8-fold at 300 °C. The methods share their entropies, whose error can be tenfold too, and isn't in the spread.", "200 °C": {"log10_of_the_rate_per_s": {"ωB97M-V": -23.1, "PBE0-D3(BJ)": -20.2, "r²SCAN-D4": -19.6, "ωB97M(2)": -23.7, "CCSD(T)": -26.1}, "spread_across_methods_in_powers_of_ten": 6.5, "in_ωB97M-V": {"set_by": "the products' parting", "ΔH_kJ_per_mol": 401, "log10_of_the_prefactor_of_exp(−ΔH/RT)_per_s": 21.2}}, "300 °C": {"log10_of_the_rate_per_s": {"ωB97M-V": -15.3, "PBE0-D3(BJ)": -12.9, "r²SCAN-D4": -12.4, "ωB97M(2)": -15.8, "CCSD(T)": -17.8}, "spread_across_methods_in_powers_of_ten": 5.4, "in_ωB97M-V": {"set_by": "the products' parting", "ΔH_kJ_per_mol": 400, "log10_of_the_prefactor_of_exp(−ΔH/RT)_per_s": 21.2}}, "400 °C": {"log10_of_the_rate_per_s": {"ωB97M-V": -9.8, "PBE0-D3(BJ)": -7.8, "r²SCAN-D4": -7.3, "ωB97M(2)": -10.3, "CCSD(T)": -11.9}, "spread_across_methods_in_powers_of_ten": 4.6, "in_ωB97M-V": {"set_by": "the products' parting", "ΔH_kJ_per_mol": 399, "log10_of_the_prefactor_of_exp(−ΔH/RT)_per_s": 21.2}}}, "species": [{"species": "Zn(mmp)2", "name": "bis(1-methoxy-2-methyl-2-propoxo)zinc", "formula": "C10H22O4Zn", "spin": "singlet", "starts_relaxed": {"by the learned potential": 32, "by DFT, until clearly higher": 2}, "in_PBE0-D3(BJ)": {"bonds_to_the_centre": [{"ligand": "mmp", "count": 2, "binds": "by 2 of its 2 possible donor atoms", "distances_Å": {"Zn–O": [1.82, 2.237]}, "sum_of_those_bonds'_orders": 0.47, "ligand's_intrinsic_charge_e": -0.73}], "angles_degrees": {"O–Zn–O": [83, 108, 114, 160]}, "centre's_charge_e": {"intrinsic": 1.45, "Bader": 1.3}, "dipole_moment_D": 2.54, "highest_filled_level_eV": -6.59, "orbital_gap_eV": 6.29, "zero_point_energy_kJ_per_mol": 834.6, "entropy_at_298_K_J_per_mol_K": 585, "strongest_harmonic_infrared_bands_[cm⁻¹,km/mol]": [[1004, 240], [1160, 244], [1210, 203], [3021, 132], [3125, 103]], "atoms_Å": "Zn 0.000 0.000 0.000; O 1.598 -0.818 -0.300; C 2.476 -0.135 -1.144; C 3.892 -0.619 -0.869; C 2.111 -0.383 -2.608; C 2.418 1.364 -0.844; O 1.057 1.768 -0.874; C 0.845 3.091 -0.438; H 4.138 -0.477 0.184; H 3.958 -1.685 -1.090; H 4.630 -0.093 -1.481; H 2.118 -1.457 -2.800; H 2.819 0.094 -3.291; H 1.113 0.003 -2.828; H 2.988 1.947 -1.577; H 2.825 1.552 0.157; H 1.246 3.238 0.571; H -0.229 3.260 -0.423; H 1.322 3.801 -1.120; O -1.477 0.592 0.883; C -2.677 0.509 0.175; C -3.831 0.503 1.166; C -2.815 1.692 -0.785; C -2.720 -0.802 -0.615; O -1.523 -0.902 -1.370; C -1.352 -2.149 -2.005; H -3.825 1.437 1.730; H -3.712 -0.319 1.873; H -4.799 0.406 0.667; H -2.017 1.678 -1.531; H -3.773 1.681 -1.311; H -2.743 2.620 -0.217; H -3.582 -0.841 -1.291; H -2.775 -1.647 0.084; H -0.372 -2.141 -2.478; H -1.393 -2.967 -1.278; H -2.127 -2.302 -2.762"}}, {"species": "Zn(mmp)", "name": "(1-methoxy-2-methyl-2-propoxo)zinc", "formula": "C5H11O2Zn", "spin": "doublet", "⟨S²⟩_in_ωB97M-V": 0.752, "starts_relaxed": {"by the learned potential": 24, "by DFT, until clearly higher": 1}, "in_PBE0-D3(BJ)": {"bonds_to_the_centre": [{"ligand": "mmp", "count": 1, "binds": "by 2 of its 2 possible donor atoms", "distances_Å": {"Zn–O": [1.85, 2.277]}, "sum_of_those_bonds'_orders": 0.49, "ligand's_intrinsic_charge_e": -0.8}], "angles_degrees": {"O–Zn–O": [82]}, "centre's_charge_e": {"intrinsic": 0.8, "Bader": 0.63}, "centre's_intrinsic_spin_population": 0.78, "dipole_moment_D": 3.46, "highest_filled_level_eV": -5.38, "orbital_gap_eV": 3.06, "zero_point_energy_kJ_per_mol": 415.7, "entropy_at_298_K_J_per_mol_K": 422, "strongest_harmonic_infrared_bands_[cm⁻¹,km/mol]": [[995, 84], [1157, 131], [1206, 92], [3019, 66], [3043, 44]], "atoms_Å": "Zn 0.000 0.000 0.000; O 0.299 1.543 -0.977; C 1.544 2.148 -0.795; C 1.440 3.605 -1.229; C 2.615 1.431 -1.616; C 1.920 2.124 0.688; O 1.789 0.792 1.165; C 2.037 0.660 2.546; H 2.379 4.143 -1.075; H 1.188 3.645 -2.289; H 0.647 4.106 -0.672; H 2.743 0.403 -1.268; H 2.301 1.401 -2.659; H 3.582 1.936 -1.555; H 2.951 2.462 0.846; H 1.239 2.775 1.252; H 3.071 0.933 2.778; H 1.362 1.295 3.129; H 1.871 -0.383 2.811"}}, {"species": "mmp", "name": "1-methoxy-2-methyl-2-propoxyl radical", "formula": "C5H11O2", "smiles": "COCC(C)(C)[O]", "spin": "doublet", "⟨S²⟩_in_ωB97M-V": 0.755}], "notes_on_the_results": {"doubts": ["ωB97M-V's reaction energy is 27 kJ/mol below CCSD(T)'s 440 (both electronic), so the main value is unsure."]}, "run_times": ["search over shapes, conformers and spins, with the learned potential OrbMol-v2, 3 runs (18 to 37 atoms): 42 to 336 s each on 4 vCPUs (AMD EPYC).", "PBE0-D3(BJ) relaxations and vibrations, in the DFT code (37 atoms): 569 s on 16 vCPUs (AMD EPYC).", "single points in four functionals, with PBE0's charges and bond orders, in the DFT code (37 atoms): 369 s on 16 vCPUs (AMD EPYC).", "PBE0-D3(BJ) relaxations and vibrations, in the DFT code, 2 runs (18 to 19 atoms): 111 to 253 s each on 8 vCPUs (AMD EPYC).", "single points in four functionals, with PBE0's charges and bond orders, in the DFT code, 2 runs (18 to 19 atoms): 78 to 110 s each on 8 vCPUs (AMD EPYC).", "CCSD(T) in a triple-zeta basis, and MP2 in a quadruple-zeta one, in the DFT code, 2 runs (19 to 37 atoms): 57 to 109 s each on one H200.", "CCSD(T) in a triple-zeta basis, and MP2 in a quadruple-zeta one, in the DFT code (18 atoms): 1,728 s on 16 vCPUs (AMD EPYC).", "PBE0-D3(BJ) single points of the two unrelaxed fragments, in the DFT code (18 atoms): 13 s on 16 vCPUs (AMD EPYC)."]}